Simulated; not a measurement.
{"formula": "CsMoF7", "space_group": "Pa-3", "property": "spin–orbit splittings at the band edges", "method": {"name": "r²SCAN with spin–orbit coupling", "program": "dft", "known_error": "In our tests on 11 semiconductors with no atom heavier than tellurium, r²SCAN's split-off energies were typically 5% under the measured ones (in Carrier and Wei, arXiv:cond-mat/0403409), while its gaps are usually too narrow, and its spin splittings have had only one test against measurement (Sakano et al., arXiv:1205.3005)."}, "notes": ["The bands, and so the gap, were made self-consistent with spin–orbit coupling, with no atom moved.", "The crystal has an inversion, which with time reversal keeps every level twofold, so no band's spins are split.", "The remaining notes are on the crystal's structure and ground state.", "The gap of a halide in r²SCAN is typically 25 to 35% too narrow, by our tests."], "values": {"r²SCAN_gap_without_the_coupling_eV": 3.93, "r²SCAN_gap_with_the_coupling_eV": 3.9, "valence_top_at": "R", "conduction_bottom_at": "Γ", "valence_spin_splitting_meV": 0, "valence_spin_splitting_coefficient_α_eV_Å": 0, "conduction_spin_splitting_meV": 0, "conduction_spin_splitting_coefficient_α_eV_Å": 0}, "structure": {"cell": {"a": 10.608}, "sites": [["Cs", "4a", 0, 0, 0], ["Cs", "4b", 0.5, 0.5, 0.5], ["Mo", "8c", 0.2227, 0.2227, 0.2227], ["F", "8c", 0.3246, 0.3246, 0.3246], ["F", "24d", 0.068, 0.1363, 0.2544], ["F", "24d", 0.1157, 0.1445, 0.7672]], "relaxed_in": "r²SCAN", "starting_structure": "a calculated one from the Materials Project"}, "ground_state": {"method": "r²SCAN", "program": "dft", "energy_above_hull_meV_per_atom": 0, "magnetic_order": "none"}, "notes_on_the_results": {"notes": ["Without the coupling, the conduction edge at Γ is a threefold level. With it, the second pair of levels there lies under 1 meV higher than the first, and the third 36 meV higher. The closest fit to one threefold level has a split-off energy of 36 meV, with the reverse of the coupling's sign in p orbitals. That doesn't count as a value, since without the coupling another level lies only 23 meV beyond it, and may be among those pairs.", "Without the coupling, the valence edge isn't a threefold level that lies clear of the other bands, so it gets no split-off energy."]}, "run_times": {"this_property": ["r²SCAN+SOC single point with band energies (72 atoms, 3×3×3 k-mesh, with a search for the band edges over many further k-points): 50 s on 16 vCPUs (AMD EPYC)."]}}